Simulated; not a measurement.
{"formula": "Pd8Ga2S", "space_group": "C2/m", "property": "Bader charges", "method": {"name": "r²SCAN, with Bader's analysis of the density", "program": "our DFT code", "known_error": "In our tests on over 100 crystals, our DFT code's and VASP's mean charges of an element differed by 0.01 e in the median, and by about 0.3 e at most, in perchlorates, where our DFT code's match a calculation with all the electrons."}, "notes": ["Sites are numbered by element in the order of the structure's list, and are given only where an element's atoms differ by 0.05 e or more.", "A Bader charge is not an oxidation state: in a salt it's usually smaller, and in an alloy it also counts how the atoms share the space.", "Our own script averages the atoms' charges, and gives any maximum of the density on a bond between two like atoms of a non-metal or metalloid to those atoms.", "Electrons between the atoms, as in an electride, count as an atom's unless the density has a maximum there."], "structure": {"cell": {"a": 14.962, "b": 4.18, "c": 5.511, "beta": 107.55}, "sites": [["Pd", "4i", 0.0979, 0, 0.4309], ["Pd", "4i", 0.1534, 0, 0.9553], ["Pd", "4i", 0.2913, 0, 0.7036], ["Pd", "4i", 0.4767, 0, 0.2289], ["Ga", "4i", 0.3169, 0, 0.285], ["S", "2a", 0, 0, 0]], "relaxed_in": "r²SCAN", "starting_structure": "a calculated one from the Alexandria database"}, "values": {"mean_charges_e": {"Pd": -0.13, "Ga": 0.69, "S": -0.37}, "charges_of_unlike_sites_e": {"Pd1": -0.07, "Pd2": -0.18, "Pd3": -0.24, "Pd4": -0.02}, "mean_basin_volumes_Å3": {"Pd": 16.0, "Ga": 11.2, "S": 13.5}}, "ground_state": {"method": "r²SCAN", "program": "our DFT code", "energy_above_hull_meV_per_atom": 34, "magnetic_order": "none"}, "run_times": {"this_property": ["Our DFT code, r²SCAN single point with Bader charges (11 atoms, 576 k-points): 21 s on 16 vCPUs (AMD EPYC)."]}}